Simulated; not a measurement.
{"formula": "W3Ge", "space_group": "Pm-3n", "property": "electric field gradients and quadrupole couplings", "method": {"name": "r²SCAN", "program": "dft", "known_error": "In our tests on 74 crystals, 83 quadrupole couplings of various elements lay typically 10% from the measured ones, and within 25% four times in five, though small ones can be far off."}, "notes": ["The gradients are for atoms at rest. Vzz is the tensor's principal value of largest size.", "Spin–orbit coupling is left out, which can move the gradients at and beside W. In our tests it moved some heavy elements' by next to nothing, and Bi's in Bi₂Se₃ by over half.", "We haven't compared a gradient at W with measurement, so the known error doesn't cover it."], "structure": {"cell": {"a": 4.963}, "sites": [["W", "6c", 0.25, 0, 0.5], ["Ge", "2a", 0, 0, 0]], "relaxed_in": "r²SCAN", "starting_structure": "a calculated one from the Alexandria database"}, "values": {"sites": {"W": {"Vzz_1e21_V_per_m2": -10.8, "asymmetry": 0.0, "Vzz_axis": "along ⟨100⟩ (towards a neighbouring W)"}, "Ge": {"Vzz_1e21_V_per_m2": 0.0}}}, "ground_state": {"method": "r²SCAN", "program": "dft", "energy_above_hull_meV_per_atom": 176, "magnetic_order": "none"}, "notes_on_the_results": {"notes": ["Among the atoms of W, Vzz lies along 3 different directions.", "By Löwdin's projections, W's d orbitals hold 5.14 electrons, and dxy + dx²−y² − (dxz + dyz)/2 − dz² is −0.05, with z along the axis of Vzz. These counts move charge from anions to cations, so they compare only between sites with like neighbours, and to about 0.03 electron. A positive imbalance makes Vzz more positive, but uneven p orbitals, which aren't counted, often outweigh it."]}, "run_times": {"this_property": ["r²SCAN single point with electric field gradients, 2 runs (8 atoms): 10 s (1,458 k-points) and 15 s (3,456 k-points) on 4 vCPUs (AMD EPYC).", "r²SCAN single point (8 atoms, 686 k-points): 10 s on 4 vCPUs (AMD EPYC).", "Together these used 2.3 vCPU-minutes."]}}